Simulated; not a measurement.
{"formula": "Mn3NiRh2As3", "space_group": "Amm2", "property": "altermagnetism and spin splitting", "method": {"name": "r²SCAN", "program": "dft", "known_error": "Its classing of a given order agreed with a second analysis for all 137 antiferromagnets in our tests, so it is as sure as the calculated order and structure."}, "notes": ["The remaining notes are on the crystal's structure and ground state.", "r²SCAN can give a metal moments that are too large, or that the real one lacks, and can choose the wrong order.", "r²SCAN's large moments on Mn made several metals' volumes over 5% too large in our tests."], "structure": {"cell": {"a": 3.717, "b": 11.173, "c": 6.316}, "sites": [["Mn", "2a", 0, 0, 0], ["Mn", "4d", 0, 0.2058, 0.3797], ["Ni", "2b", 0.5, 0, 0.3323], ["Rh", "4e", 0.5, 0.1264, 0.7079], ["As", "2a", 0, 0, 0.572], ["As", "4e", 0.5, 0.1627, 0.092]], "relaxed_in": "r²SCAN", "starting_structure": "a calculated one, made by putting other elements into a structure from the Materials Project or the Crystallography Open Database and relaxing it with the learned potential PET-OMat"}, "values": {"is_altermagnet": false, "largest_spin_moment_within_a_sphere_μB": 3.93}, "ground_state": {"method": "r²SCAN", "program": "dft", "energy_above_hull_meV_per_atom": 11, "magnetic_order": "antiferromagnetic"}, "notes_on_the_results": {"notes": ["In the calculated order, spins are parallel out to 3.37 Å, and opposed in all of the Mn1–Mn1 pairs at 3.72 Å and in all of the Mn2–Mn2 pairs at 3.72 Å. An element's sites are numbered as they come in the structure. The real crystal's pattern can be another.", "It isn't an altermagnet, since a translation takes one spin's atoms to the other's, which makes the two spins' bands the same at every k-point. None of the orders that were searched is one."]}}